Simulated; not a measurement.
{"formula": "RbIn5Br6", "space_group": "C2/m", "property": "effective masses", "method": {"name": "r²SCAN+rVV10 without spin–orbit coupling or phonons, as the bare bands' conductivity masses, averaged over each edge's carriers at 300 K", "program": "The DFT code and BoltzTraP2 26.3.1", "known_error": "In our tests against HSE06 with spin–orbit coupling, r²SCAN's mean masses were 8% off for the electrons of 12 semiconductors and 13% off for the holes of nine, which were mostly too light."}, "notes": ["A carrier's mass is the harmonic mean over directions.", "The distance to the next band is the least at one k-point, among the states within 0.1 eV of the edge.", "Spin–orbit coupling on its heavy atoms can change the masses markedly.", "Coordinates of k are in the reciprocal axes of the conventional cell.", "The remaining notes are on the crystal's structure and ground state.", "The gap of a halide in r²SCAN+rVV10 is typically 25 to 35% too narrow, by our tests."], "structure": {"cell": {"a": 8.134, "b": 13.74, "c": 8.142, "beta": 108.49}, "sites": [["Rb", "2a", 0, 0, 0], ["In", "2d", 0, 0.5, 0.5], ["In", "4g", 0, 0.3313, 0], ["In", "4h", 0, 0.1623, 0.5], ["Br", "4i", 0.2695, 0, 0.765], ["Br", "8j", 0.2398, 0.3294, 0.7386]], "relaxed_in": "r²SCAN+rVV10", "starting_structure": "a calculated one from the Alexandria database"}, "values": {"electron_mass_mₑ": 0.41, "electron_masses_by_direction_mₑ": {"at 4° from [10−1]": 0.36, "at 4° from [101]": 0.42, "along b": 0.48}, "electron_density_of_states_mass_mₑ": 0.5, "effective_density_of_conduction_states_at_300_K_per_cm3": 8.9e+18, "conduction_bottom_at": "zone-boundary point k = (0, 1, 0)", "distance_to_the_next_conduction_band_eV": 0.61, "hole_mass_mₑ": 0.52, "hole_masses_by_direction_mₑ": {"at 8° from [101]": 0.4, "at 8° from [10−1]": 0.51, "along b": 0.75}, "hole_density_of_states_mass_mₑ": 0.58, "effective_density_of_valence_states_at_300_K_per_cm3": 1.1e+19, "valence_top_at": "Γ", "distance_to_the_next_valence_band_eV": 0.6}, "ground_state": {"method": "r²SCAN+rVV10", "program": "dft", "energy_above_hull_meV_per_atom": 72, "magnetic_order": "none"}, "run_times": {"this_property": ["r²SCAN+rVV10 single point with band energies, 6 runs (12 atoms, 3×3×3 k-mesh): from 15 s (bands at 46 k-points) to 36 s (bands at 320 k-points) on 16 vCPUs (Intel Xeon), summing to 2.4 min.", "BoltzTraP2, band interpolation and Boltzmann transport (12 atoms, 3 bands, 588 irreducible k-points): 17 s on 4 vCPUs (Intel Xeon).", "Together these used 40 vCPU-minutes."]}}